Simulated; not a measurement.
{"formula": "Mg12PtIn3", "space_group": "P4/mmm", "property": "optical response and colour of a metal", "method": {"name": "r²SCAN", "program": "dft", "known_error": "In our tests on 21 metals, its reflectance near 633 nm missed the measured one by 4 percentage points in the median, but by 19 to 28 in copper, TiN and AuAl₂, and in an earlier test by 38 in VN."}, "notes": ["The spectrum is that of independent particles, without local fields or spin–orbit coupling. The free electrons' damping isn't calculated, but taken as 0.1 eV. The transitions between bands are smeared by 0.1 eV, and their lifetimes, which would smooth peaks and dips, are left out.", "A reflectance is a flat surface's at normal incidence, and the colour is that of its mirror reflection in daylight. They and ε are means over polarisations. The film is free-standing and has that mean ε, and the sunlight is AM1.5G. The sphere is far smaller than the wavelength, and a value for a range is a mean over photon energy.", "The lowest plasmon is taken as the first energy at which ε₁ rises through zero with an ε₂ under 2, or under 5 if that zero is sharp. The strongest peak of energy loss can lie far higher. Over 8 eV ε₁ often grazes zero, so the plasmon can be many eV wide, and another zero could have counted. Its energy hasn't been tested against measurement."], "structure": {"cell": {"a": 4.399, "c": 17.34}, "sites": [["Mg", "1a", 0, 0, 0], ["Mg", "1b", 0, 0, 0.5], ["Mg", "2g", 0, 0, 0.2385], ["Mg", "4i", 0, 0.5, 0.1073], ["Mg", "4i", 0, 0.5, 0.3694], ["Pt", "1c", 0.5, 0.5, 0], ["In", "1d", 0.5, 0.5, 0.5], ["In", "2h", 0.5, 0.5, 0.2401]], "relaxed_in": "r²SCAN", "starting_structure": "a calculated one from the Alexandria database"}, "values": {"unscreened_plasma_energy_of_free_electrons_eV": 6.54, "least_unscreened_plasma_energy_over_polarisations_eV": 5.95, "polarisation_of_plasmon_and_onset": "across c", "lowest_plasmon_eV": 11.94, "interband_onset_eV": null, "reflectance_percent": {"450 nm": 78, "550 nm": 81, "633 nm": 84, "650 nm": 85}, "permittivity_at_633_nm": {"ε1": -27, "ε2": 14}, "interband_ε2": {"0.5 eV": 111, "0.75 eV": 63, "1 eV": 54, "1.25 eV": 42, "1.5 eV": 35, "2 eV": 13, "3 eV": 7.0, "5 eV": 1.6}, "plasmonic_quality_−ε1/ε2_at_633_nm": 1.9, "colour_CIELAB": {"L*": 92, "a*": 2, "b*": 2, "C*": 3}, "sunlight_absorbed_by_an_opaque_piece_percent": 17, "daylight_through_a_10_nm_film_percent": 23, "width_of_hyperbolic_range_eV": 0.0, "absorption_of_a_small_sphere_in_water_um2_per_um3": {"400 to 700 nm": 9.5, "700 to 1350 nm": 1.8}, "mean_interband_ε2_from_800_to_2500_nm": 56}, "ground_state": {"method": "r²SCAN", "program": "dft", "energy_above_hull_meV_per_atom": 37, "magnetic_order": "none"}, "notes_on_the_results": {"notes": ["The free electrons' plasma energy is 6.54 eV (6.8 across c and 6.0 along c). The plasmon is given for light polarised across c, where the crystal conducts best. With the transitions between bands, the lowest plasmon lies at 11.94 eV, where that polarisation's ε₁ rises through zero and ε₂, with the free electrons' part, is 0.31.", "For light polarised across c, the ε₂ of the transitions between bands is already over 1 at 0.3 eV, the lowest energy that is looked at, so no onset is given. A clear window, in which it stays under 1 just above the plasmon, is looked for only where the plasmon lies under 5 eV.", "The absorption of a small sphere of it in water has no strong, clear peak between 0.5 and 5 eV, but rises to 210 μm² per μm³ by 5 eV. The sphere's plasmon needs ε₁ near −3.5 and a small ε₂."]}, "run_times": {"this_property": ["r²SCAN single point with independent-particle optics (16 atoms, 196 k-points, 98-point k-mesh for the optics, 195 bands, k·p interpolation between the k-points): 2.4 min on 4 vCPUs (AMD EPYC)."]}}